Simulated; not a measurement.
{"formula": "Sr2RhAuC", "space_group": "P4/mmm", "property": "electric field gradients and quadrupole couplings", "method": {"name": "r²SCAN", "program": "dft", "known_error": "In our tests on 74 crystals, 83 quadrupole couplings of various elements lay typically 10% from the measured ones, and within 25% four times in five, though small ones can be far off."}, "notes": ["Spin–orbit coupling is left out, which can move the gradients at and beside Au. In our tests it moved some heavy elements' by next to nothing, and Bi's in Bi₂Se₃ by over half."], "caution": "Some of these results are doubtful; see the notes after them.", "values": {"sites": null}, "structure": {"cell": {"a": 5.477, "c": 3.84}, "sites": [["Sr", "2e", 0, 0.5, 0.5], ["Rh", "1a", 0, 0, 0], ["Au", "1c", 0.5, 0.5, 0], ["C", "1b", 0, 0, 0.5]], "relaxed_in": "r²SCAN", "starting_structure": "a calculated one from the Alexandria database"}, "ground_state": {"method": "r²SCAN", "program": "dft", "energy_above_hull_meV_per_atom": 96, "magnetic_order": "none"}, "notes_on_the_results": {"notes": ["The gradients are for atoms at rest. Vzz is the tensor's principal value of largest size, in 10²¹ V/m², and η its asymmetry. C_Q is the size of eQVzz/h, for ¹⁹⁷Au, which has spin 3/2 and Q = +547 mb (Stone, IAEA, INDC(NDS)-0833, 2021). None is given as a value, since a gradient at Au didn't settle.", "The gradient at Au didn't settle, since its Vzz of about +0.75 changes by 0.52 on a coarser mesh of k-points.", "Vzz at other sites: Sr −12.7, Rh −29.2, C −5.51.", "At another element's site that isn't called unsure, a coarser mesh of k-points may change the gradient by up to a quarter, or by 0.04 × 10²¹ V/m² where it is small."]}, "run_times": {"this_property": ["r²SCAN single point with electric field gradients, 2 runs (5 atoms, 800 eV cutoff): 38 s (1,620 k-points) and 47 s (3,388 k-points) on 4 vCPUs."]}}